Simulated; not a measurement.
{"formula": "Ba2LuTaO6", "space_group": "Fm-3m", "property": "Seebeck coefficient against doping and temperature", "of": {"carriers": "holes"}, "method": {"name": "Boltzmann equation at a constant relaxation time, on r²SCAN's bands with spin–orbit coupling", "program": "The DFT code and BoltzTraP2 26.3.1", "known_error": "In our only tests with gaps over 1 eV in r²SCAN, on three oxides and TiCoSb, whose gaps reach 2.2 eV, it fell short of all 14 measured coefficients, typically by a third."}, "notes": ["r²SCAN puts lutetium's filled 4f level too high, which may make the holes too heavy. In our tests on 66 wide-gap oxides of Lu, their conductivity mass in r²SCAN was typically 1.5 times that on HSE06's bands, and in 20 it was over twice that.", "BoltzTraP2 interpolated the bands from 69 k-points that symmetry leaves distinct, and misses further points near the edges by about 1 meV.", "Each mass is that of one parabolic band with as many holes and the same conductivity or Seebeck coefficient.", "While one sign of carrier conducts, the coefficient depends on how the relaxation time changes with energy, and not on its length. The second set of values has scattering in proportion to the density of states, which in doped crystals missed measurements by more, nearly always falling short, and sometimes had the wrong sign.", "Doping only moves the Fermi level in the static crystal's bands, which is crude at 10²¹ per cm³. Phonon drag and polarons are left out, and whether the crystal can be so doped or so heated isn't calculated.", "The remaining notes are on the crystal's structure and ground state.", "In a wide-gap oxide of Ti, V, Nb, Ta, Mo or W, the gap in r²SCAN is typically 0 to 15% below the measured edge of absorption, by our tests.", "With spin–orbit coupling a gap in r²SCAN is usually too narrow, so it needn't be nearer the real one than the gap without."], "caution": "Some of these results are doubtful; see the notes after them.", "values": {"net_doping_per_cm3": [1e+18, 1e+19, 1e+20, 1e+21], "seebeck_coefficient_microvolt_per_K": {"300 K": [707, 509, 312, 134], "600 K": [797, 599, 402, 211], "900 K": [850, 652, 454, 259]}, "seebeck_coefficient_with_scattering_by_density_of_states_microvolt_per_K": {"300 K": [648, 450, 255, 77], "600 K": [732, 533, 336, 144], "900 K": [787, 589, 390, 196]}, "conductivity_over_relaxation_time_1e18_per_ohm_m_s": {"300 K": [0.013, 0.13, 1.3, 12], "600 K": [0.0099, 0.099, 0.98, 9.1], "900 K": [0.0071, 0.071, 0.71, 6.7]}, "fermi_level_below_the_valence_band_top_eV": {"300 K": [-0.14, -0.09, -0.02, 0.06], "600 K": [-0.36, -0.24, -0.12, 0.01], "900 K": [-0.6, -0.42, -0.24, -0.06]}, "conductivity_mass_in_electron_masses": {"300 K": [2.2, 2.2, 2.2, 2.3], "600 K": [2.9, 2.9, 2.9, 3.1], "900 K": [4.0, 4.0, 4.0, 4.2]}, "seebeck_mass_in_electron_masses": {"300 K": [5.2, 5.2, 5.2, 5.2], "600 K": [5.3, 5.3, 5.3, 5.3], "900 K": [5.3, 5.3, 5.3, 5.2]}, "highest_power_factor_over_relaxation_time_1e10_W_per_m_K2_s": {"300 K": 22, "600 K": 40, "900 K": 45}, "doping_at_that_power_factor_per_cm3": {"300 K": 9e+20, "600 K": 1e+21, "900 K": 1e+21}, "seebeck_coefficient_at_that_power_factor_microvolt_per_K": {"300 K": 144, "600 K": 211, "900 K": 259}, "gap_of_these_bands_eV": 3.73}, "structure": {"cell": {"a": 8.385}, "sites": [["Ba", "8c", 0.25, 0.25, 0.25], ["Lu", "4a", 0, 0, 0], ["Ta", "4b", 0.5, 0.5, 0.5], ["O", "24e", 0.2621, 0, 0]], "relaxed_in": "r²SCAN", "starting_structure": "a calculated one from the Materials Project"}, "ground_state": {"method": "r²SCAN", "program": "dft", "energy_above_hull_meV_per_atom": 0, "magnetic_order": "none"}, "notes_on_the_results": {"notes": ["The bands have a gap of 3.73 eV, against a gap of 3.96 eV without spin–orbit coupling.", "Within 0.3 eV of their top, the valence bands have maxima at Γ (one valley, shared by 3 bands), at Γ (one valley, shared by 2 bands, 0.22 eV lower) and at Γ (one valley, 0.24 eV lower).", "The highest power factor is sought among the dopings of 10¹⁷ to 10²¹ per cm³ that give the coefficient the carriers' own sign, and leave the Fermi level within 0.5 eV of the gap. At 600 and 900 K it is still rising at one of those limits."]}, "run_times": {"this_property": ["r²SCAN+SOC single point with band energies, 2 runs (10 atoms, 4×4×4 k-mesh): 7 s (bands at 20 k-points) and 14 s (bands at 59 k-points) on 16 vCPUs (Intel Xeon).", "r²SCAN+SOC single point with band energies (10 atoms, 4×4×4 k-mesh, bands at 14 k-points): 19 s on 4 vCPUs (Intel Xeon).", "BoltzTraP2, band interpolation and Boltzmann transport (10 atoms, 13 bands, 69 irreducible k-points): 9 s on 4 vCPUs (AMD EPYC).", "BoltzTraP2, band interpolation and search for valleys (10 atoms, 13 bands, 69 irreducible k-points): 4 s on 4 vCPUs (AMD EPYC).", "Together these used 7.7 vCPU-minutes."]}}